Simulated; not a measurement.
{"formula": "K4OsO4", "space_group": "C2/m", "property": "relaxed structure and formation energy", "method": {"name": "r²SCAN", "program": "dft", "known_error": "On oxides and halides in our tests, it missed measured formation enthalpies by 0.07 eV per atom and volumes by 1% on average. Its competing phases and elements may have used any of our builds. Put on one zero, their energies agreed within 0.13 meV per atom in nine of ten, but about one magnetic run in fifty ended in another state."}, "notes": ["A learned potential took the relaxation's first steps, and DFT finished it. No distortion of lower symmetry was looked for, except any that an order of spins or orbitals brings, so the crystal may be unstable against one.", "The values with spin–orbit coupling rest on a further run, with no atom moved and the spins started along c. All the others leave it out.", "The hull is built from a list of measured and predicted phases of these elements, in the same method. Most of those were relaxed by a learned potential and then loosely by DFT, which in a few left the potential's cell as it was.", "In our tests the cohesive energies of 22 transition metals missed by 0.4 eV per atom on average, and a compound carries its elements' errors in proportion.", "A label such as K1 counts that element's sites, in the structure's order.", "The formation energy is relative to bcc K, hcp Os and O₂ molecules.", "Its gap is called direct or indirect in the zone of the magnetic cell, which is twice as large as the crystal's primitive cell and folds its bands.", "The magnetic orders were compared without spin–orbit coupling, which is strong on Os, and can change which is lowest.", "r²SCAN can choose the wrong magnetic order, or give one to a crystal that really has none."], "caution": "Some of these results are doubtful; see the notes after them.", "structure": {"cell": {"a": 9.222, "b": 6.278, "c": 6.153, "beta": 106.29}, "sites": [["K", "4i", 0.1922, 0, 0.5836], ["K", "4i", 0.3774, 0, 0.1359], ["Os", "2a", 0, 0, 0], ["O", "8j", 0.1077, 0.2128, 0.199]], "relaxed_in": "r²SCAN", "before_relaxation": {"source": "a calculated one, made by putting other elements into a structure from the Materials Project or the Crystallography Open Database and relaxing it with the learned potential PET-OMat", "space_group": "C2/m", "cell": {"a": 9.362, "b": 6.372, "c": 6.19, "beta": 106.17}, "sites": [["K", "4i", 0.191, 0, 0.5891], ["K", "4i", 0.3774, 0, 0.1428], ["Os", "2a", 0, 0, 0], ["O", "8j", 0.1079, 0.212, 0.1992]]}}, "values": {"formation_energy_eV_per_atom": -1.463, "energy_above_hull_meV_per_atom": 11, "cohesive_energy_eV_per_atom": 4.01, "band_gap_eV": 0.92, "gap_is_direct": false, "least_direct_gap_eV": 0.95, "density_g_per_cm3": 3.99, "volume_Å3_per_atom": 19.0, "magnetic_order": "antiferromagnetic", "kind_of_order_is_decided_in_this_method": true, "net_moment_μB_per_formula_unit": 0.0, "formation_energy_with_spin_orbit_eV_per_atom": -1.461, "band_gap_with_spin_orbit_eV": 0.82, "dimensions_of_bonding": 3, "is_polar": false, "nearest_neighbours_Å": {"Os–O": 1.89, "K–O": 2.64}, "neighbours": {"K1": "4 O (2 at 2.64 and 2 at 2.66 Å) [KO₄, all to one side, with angles of 61, 85, 96 and 142°]", "K2": "6 O (2 at 2.73, 2 at 2.77 and 2 at 2.94 Å)", "Os": "4 O at 1.89 Å [OsO₄ square]", "O": "1 Os at 1.89 Å and 5 K at 2.64 to 2.94 Å"}, "shortest_distances_of_other_pairs_Å": {"K–K": 3.17, "K–Os": 3.34}, "lowest_mixture_of_other_formulas": [{"formula": "K4OsO5", "space_group": "P-1", "share_of_atoms": 0.741, "formation_energy_eV_per_atom": -1.57, "structure_is_by_analogy": true}, {"formula": "K2O", "space_group": "Fm-3m", "share_of_atoms": 0.222, "formation_energy_eV_per_atom": -1.167, "structure_is_from": "the Materials Project"}, {"formula": "Os", "share_of_atoms": 0.037}], "energy_above_that_mixture_meV_per_atom": -41}, "notes_on_the_results": {"notes": ["The crystal lies 11 meV per atom above another structure of this formula, one built by analogy with a form of Rb₄OsO₄, in space group I4/m. That structure has a formation energy of −1.473 eV per atom and 18.1 Å³ per atom, and is listed with 9 atoms in its primitive cell. On its own mesh of k-points, that structure's gap is 0.9 eV in r²SCAN (a full calculation may find another magnetic order, and a gap that differs by about 1 eV).", "Without a U, the gap in r²SCAN of a compound with moments on an open d shell can be several times too narrow."]}, "run_times": {"relaxation_and_ground_state": ["The learned potential PET-MAD, first guess at the structure, which DFT may not use (9 atoms): 19 s on 4 vCPUs (Intel Xeon).", "r²SCAN single point, 14 runs: from 6 s (9 atoms, 135 k-points, light settings) to 53 s (18 atoms, 72 k-points, spin-polarised, light settings) on 4 vCPUs, summing to 4.9 min.", "r²SCAN single point (18 atoms, 120 k-points, spin-polarised): 15 s on 16 vCPUs (AMD EPYC).", "r²SCAN relaxation (9 atoms, 135 k-points, spin-polarised, 5 steps): 28 s on 4 vCPUs (Intel Xeon Platinum 8488C).", "r²SCAN single point with band energies (18 atoms, 120 k-points, bands at 216 k-points, spin-polarised): 46 s on 16 vCPUs (AMD EPYC).", "r²SCAN single point with band energies, 2 runs (18 atoms, spin-polarised): 16 s (40 k-points, bands at 14 k-points) and 41 s (120 k-points, bands at 29 k-points) on 4 vCPUs (AMD EPYC).", "r²SCAN+SOC single point with band energies (18 atoms, 40 k-points, bands at 14 k-points): 28 s on 16 vCPUs (Intel Xeon).", "Together these used 50 vCPU-minutes."]}}